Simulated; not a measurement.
{"formula": "Ti3FeAs2", "space_group": "P-4m2", "property": "Bader charges", "method": {"name": "r²SCAN, with Bader's analysis of the density", "program": "our DFT code", "known_error": "In our tests on over 100 crystals, our DFT code's and VASP's mean charges of an element differed by 0.01 e in the median, and by about 0.3 e at most, in perchlorates, where our DFT code's match a calculation with all the electrons."}, "notes": ["Sites are numbered by element in the order of the structure's list, and are given only where an element's atoms differ by 0.05 e or more.", "A Bader charge is not an oxidation state: in a salt it's usually smaller, and in an alloy it also counts how the atoms share the space.", "Our own script averages the atoms' charges, and gives any maximum of the density on a bond between two like atoms of a non-metal or metalloid to those atoms.", "Electrons between the atoms, as in an electride, count as an atom's unless the density has a maximum there.", "The remaining notes are on the crystal's structure and ground state.", "r²SCAN puts the magnetic metals Cr, Fe and Co too low in energy beside many of their compounds, so one that has been made can seem unstable, most of all where that element is among its competing phases.", "r²SCAN can give a metal moments that are too large, or that the real one lacks, and can choose the wrong order."], "caution": "The crystal's structure or ground state is in some doubt; see the notes after the results.", "values": {"mean_charges_e": {"Ti": 1.23, "Fe": -0.29, "As": -1.71}, "charges_of_unlike_sites_e": {"Ti1": 1.19, "Ti2": 1.26}, "mean_basin_volumes_Å3": {"Ti": 10.9, "Fe": 13.8, "As": 22.0}}, "structure": {"cell": {"a": 3.638, "c": 6.848}, "sites": [["Ti", "1a", 0, 0, 0], ["Ti", "2g", 0, 0.5, 0.3536], ["Fe", "1b", 0.5, 0.5, 0], ["As", "2g", 0, 0.5, 0.7315]], "relaxed_in": "r²SCAN", "starting_structure": "a calculated one, made by putting other elements into a structure from the Materials Project or the Crystallography Open Database and relaxing it with the learned potential PET-OMat"}, "ground_state": {"method": "r²SCAN", "program": "our DFT code", "energy_above_hull_meV_per_atom": 45, "magnetic_order": "antiferromagnetic"}, "notes_on_the_results": {"notes": ["The remaining notes are on the crystal's structure and ground state.", "In its magnetic order, a distortion strains the crystal by up to 1.4%, which is averaged out in the structure that is given."]}, "run_times": {"this_property": ["Our DFT code, r²SCAN single point with Bader charges (12 atoms, 500 k-points, spin-polarised): 1.7 min on 16 vCPUs (AMD EPYC)."]}}